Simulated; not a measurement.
{"formula": "FeRhPtZn", "space_group": "F-43m", "property": "magnetic ground state among collinear orders", "method": {"name": "r²SCAN", "program": "our DFT code", "known_error": "On metals of V to Ni other than oxides and halides in our tests, it told rightly whether a magnet has a net moment or is an antiferromagnet in 82 of 96, made strong magnets' net moments 14% too large on average, and gave moments to 13 of 22 that have no magnetic order. Its competing phases and elements may have used any of our builds. Put on one zero, their energies agreed within 0.13 meV per atom in nine of ten, but about one magnetic run in fifty ended in another state."}, "notes": ["The moments are spins alone, and a site's is that within a sphere whose radius is about 0.4 of its atom's shortest bond.", "The values with spin–orbit coupling rest on a further run, with no atom moved and the spins started along c. All the others leave it out.", "Moments that are too large can reverse the polarisation's sign, as they do in iron.", "r²SCAN puts the magnetic metals Cr, Fe and Co too low in energy beside many of their compounds, so one that has been made can seem unstable, most of all where that element is among its competing phases.", "In our tests r²SCAN made most magnetic metals' net moments too large, a few by over half. A weak moment can be several times too large, and even a large one may not be real."], "caution": "Some of these results are doubtful; see the notes after them.", "structure": {"cell": {"a": 6.028}, "sites": [["Fe", "4a", 0, 0, 0], ["Rh", "4c", 0.25, 0.25, 0.25], ["Pt", "4d", 0.75, 0.75, 0.75], ["Zn", "4b", 0.5, 0.5, 0.5]], "relaxed_in": "r²SCAN", "starting_structure": "a calculated one from the Alexandria database"}, "values": {"magnetic_order": "ferromagnetic", "kind_of_order_is_decided_in_this_method": true, "net_moment_μB_per_formula_unit": 4.31, "magnetisation_T": 0.92, "site_moments_μB": {"Fe": 3.45, "Rh": 0.64, "Pt": 0.31}, "spin_polarisation_at_fermi_level_percent": -70, "with_spin_orbit": {"sizes_of_spin_moments_μB": {"Fe": 3.44, "Rh": 0.63, "Pt": 0.31}, "net_spin_moment_μB_per_formula_unit": 4.29}, "without_it_on_the_same_k_points": {"sizes_of_spin_moments_μB": {"Fe": 3.45, "Rh": 0.63, "Pt": 0.31}, "net_spin_moment_μB_per_formula_unit": 4.3}, "list_of_orders": [{"order": "parallel spins", "energy_meV_per_magnetic_atom": 0}, {"order": "spins opposed in 1/4 of the Fe–Fe pairs at 4.26 Å and half at 6.03 Å", "energy_meV_per_magnetic_atom": 41}, {"order": "spins opposed in 2/3 of the Fe–Fe pairs at 4.26 Å and none at 6.03 Å", "energy_meV_per_magnetic_atom": 76}, {"order": "spins opposed in 2/3 of the Fe–Fe pairs at 4.26 Å and 1/3 at 6.03 Å", "energy_meV_per_magnetic_atom": 77}]}, "ground_state": {"method": "r²SCAN", "program": "our DFT code", "energy_above_hull_meV_per_atom": 17}, "repeats": [{"of": "relaxation and ground state", "report": ["VASP relaxed FeRhPtZn again in r²SCAN, from our DFT code's structure but with its own starting spins, with VASP's own PAW files and energies of the elements. Our DFT code's values are in brackets.", "It has space group F-43m, with a = 6.028 Å (6.028 Å).", "Formation energy: −0.431 eV per atom (−0.432).", "Volume: 13.69 Å³ per atom (13.69).", "Gap: 0.00 eV (0.00).", "Net moment: 4.26 μB per formula unit (4.31).", "Largest site moment: 3.44 μB (3.45).", "Magnetism: ferromagnetic, with a net moment of 4.26 μB per formula unit (μ₀M = 0.907 T). The moments within atomic spheres, whose radii are about 0.4 of each atom's shortest bond and so grow with it, are Fe 3.44, Rh 0.62, Pt 0.30 μB.", "This is the lowest state found from seven collinear starts. On the structure relaxed from parallel spins, rougher runs with fewer k-points give the states these energies in meV per Fe, by the share of Fe–Fe pairs that are opposed: parallel, 0; 1/3 at 4.26 Å and 1/3 at 6.03 Å, +50; 2/3 at 4.26 Å and none at 6.03 Å, +76; 2/3 at 4.26 Å and 1/3 at 6.03 Å, +80. With each relaxed and with the full k-points, the best other state of short period (2/3 at 4.26 Å and none at 6.03 Å) lies 65 meV per Fe higher. An order that turns over less often, as with two layers up and two down, or unevenly, as with one spin in four, lies closer to parallel spins, at +50 meV per Fe in the rougher runs, but isn't counted as the best other state. The list leaves out further states, from +114 up."], "run_times": {"this_calculation": ["VASP, r²SCAN single point, 7 runs (light settings): from 47 s (4 atoms, 5×5×5 k-mesh, spin-polarised) to 7.8 min (8 atoms, 432 k-points, spin-polarised) on 4 vCPUs (Intel Xeon), summing to 21 min.", "VASP, r²SCAN single point, 3 runs (spin-polarised): from 11 min (16 atoms, 216 k-points, light settings) to 23 min (8 atoms, 392 k-points) on 16 vCPUs, summing to 46 min.", "The learned potential PET-OMat, finite-difference Hessian to precondition DFT's relaxation, 4 runs: from 7 s to 11 s (both of those: 8 atoms) on 4 vCPUs (AMD EPYC), summing to 40 s.", "VASP, r²SCAN relaxation (4 atoms, 7×7×7 k-mesh, spin-polarised, 2 steps): 4.0 min on 4 vCPUs (AMD EPYC).", "VASP, r²SCAN relaxation, 3 runs (spin-polarised): from 4.0 min (4 atoms, 2,000 k-points, 2 steps) to 35 min (8 atoms, 245 k-points, 4 steps) on 16 vCPUs, summing to 64 min.", "VASP, r²SCAN single point with band energies (4 atoms, 2,000 k-points, bands at 83 k-points, spin-polarised): 4.4 min on 16 vCPUs (AMD EPYC).", "Together these used 32 vCPU-hours."]}}], "notes_on_the_results": {"notes": ["By their coarse meshes of k-points, the list's energies can be several meV off.", "The polarisation is averaged over about 0.1 eV, and is negative since it favours the minority spin.", "This is the lowest state found from seven collinear starts. The list's distances and energies, per Fe, are from rougher runs with fewer k-points, on the structure relaxed from parallel spins. With the two compared states relaxed and with the full k-points, the best other state of short period (spins opposed in 2/3 of the pairs at 4.26 Å and none at 6.03 Å) lies 69 meV per Fe higher. An order that turns over less often, as with two layers up and two down, or unevenly, as with one spin in four, lies closer to parallel spins, at +36 meV per Fe with the full k-points, but isn't counted as the best other state. The list leaves out further states, from +110 up.", "Spin–orbit coupling takes the ground state's density of states at the Fermi level from 0.83 to 0.65 per eV per atom. So large a change may come from a sharp peak, and is then unreliable."]}}